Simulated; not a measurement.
{"formula": "CaBi2O4", "space_group": "Fdd2", "property": "electric field gradients and quadrupole couplings", "method": {"name": "r²SCAN", "program": "dft", "known_error": "In our tests on 74 crystals, 83 quadrupole couplings of various elements lay typically 10% from the measured ones, and within 25% four times in five, though small ones can be far off."}, "notes": ["The gradients are for atoms at rest. Vzz is the tensor's principal value of largest size. A coupling is the size of eQVzz/h, for the isotope's tabulated quadrupole moment Q (Stone, IAEA, INDC(NDS)-0833, 2021, and for Bi arXiv:2503.19488). A site's number counts its element's sites in the structure's order. The gradients are calculated with harder PAW data than usual, which can change the gradients at elements other than Bi by about a tenth.", "Spin–orbit coupling is left out, which can move the gradients at and beside Bi. In our tests it moved some heavy elements' by next to nothing, and Bi's in Bi₂Se₃ by over half.", "The remaining notes are on the crystal's structure and ground state.", "The gap in r²SCAN is typically 20 to 30% too narrow, by our tests.", "With spin–orbit coupling a gap in r²SCAN is usually too narrow, so it needn't be nearer the real one than the gap without."], "structure": {"cell": {"a": 11.526, "b": 12.029, "c": 6.681}, "sites": [["Ca", "8a", 0, 0, 0], ["Bi", "16b", 0.0487, 0.2417, 0.7488], ["O", "16b", 0.1299, 0.1657, 0.4911], ["O", "16b", 0.1167, 0.4059, 0.2422]], "relaxed_in": "r²SCAN", "starting_structure": "a calculated one from the Alexandria database"}, "values": {"sites": {"Ca": {"Vzz_1e21_V_per_m2": 0.57, "asymmetry": 0.26, "isotope": "43Ca", "quadrupole_coupling_size_MHz": 0.564, "highest_NQR_line_MHz": 0.12}, "Bi": {"Vzz_1e21_V_per_m2": 20.0, "asymmetry": 0.64, "Vzz_axis": "at 86° to its shortest bond (to O)", "isotope": "209Bi", "quadrupole_coupling_size_MHz": 204, "highest_NQR_line_MHz": 32.8}, "O1": {"Vzz_1e21_V_per_m2": 5.83, "asymmetry": 0.75, "isotope": "17O", "quadrupole_coupling_size_MHz": 3.61, "highest_NQR_line_MHz": 0.994}, "O2": {"Vzz_1e21_V_per_m2": 5.99, "asymmetry": 0.34, "isotope": "17O", "quadrupole_coupling_size_MHz": 3.71, "highest_NQR_line_MHz": 1.09}}}, "ground_state": {"method": "r²SCAN", "program": "dft", "energy_above_hull_meV_per_atom": 135, "magnetic_order": "none"}, "notes_on_the_results": {"notes": ["By Löwdin's projections, Bi's p orbital along the axis of Vzz holds 0.57 electrons, and the two across it 0.58 each on average. These counts move charge from anions to cations, so they compare only between sites with like neighbours, and to about 0.03 electron. In our tests an imbalance of under 0.2 electron followed the gradient poorly.", "The remaining notes are on the crystal's structure and ground state.", "The crystal lies 135 meV per atom above another structure of this formula, one from the Materials Project in space group C2/c."]}, "run_times": {"this_property": ["r²SCAN single point with electric field gradients (14 atoms, 180 k-points, 800 eV cutoff): 65 s on 4 vCPUs (Intel Xeon).", "r²SCAN single point (14 atoms, 180 k-points): 48 s on 4 vCPUs (Intel Xeon).", "Together these used 7.5 vCPU-minutes."]}}